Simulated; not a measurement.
{"step": "Ru(acac)2(CO)2* + H* → Ru(acac)(CO)2* + Hacac*", "covered_by": "H*, 12 in the cell, or 7.5 a nm²", "abbreviations": {"Hacac": "acetylacetone (enol), C5H8O2", "acac": "acetylacetonate, C5H7O2"}, "face": "Ru(0001)", "about": "Part of a network of reactions for the thermal atomic layer deposition of Ru on itself. The slab was cut from the crystal at rev-vdW-DF2's lattice (a = 2.711, c = 4.276 Å), and is 6.4 Å thick, with its lowest 50% of atoms held. In rev-vdW-DF2's tests of this slab with Cl, CO and an adatom, a finer k-mesh than the energies' moved an energy of adsorption by up to 0.01 eV (0.5%), a wider cell (where the site was the same) by 0.01 eV (0.6%), and more held layers by 0.07 eV (3.3%), where the percentages are of those energies' mean size.", "method": "Plane-wave PAW DFT in our DFT code. rev-vdW-DF2 made the structures and vibrations, from starts that learned potentials proposed, and r²SCAN+rVV10, optB88-vdW and RPBE are single points on those structures. optB88-vdW is close kin to rev-vdW-DF2, so their agreement shows little. RPBE has no dispersion, so it binds large fragments too weakly, to the slab and to each other. A star marks what is adsorbed. Energies are electronic, with no zero-point energy unless they say so. PET-MAD ran with D3 dispersion. The slab is Ru100, with its lowest 50 atoms held, in a cell of 1.59 nm² by 27.5 Å, with a dipole correction. Its k-mesh is 2×2 shifted for structures and 3×3 shifted for energies, which are extrapolated from a Gaussian smearing of 0.2 eV. Each energy had a search for lower electronic states. rev-vdW-DF2's also tested for a magnet, and the other methods have spin only where it found one. In a bond or a structure the slab's atoms are marked (s) and the layer's (l), and z is from the slab's highest atom under the layer alone. Atoms count as bonded within 1.22 times the sum of their covalent radii plus 0.1 Å, and hollows of different stacking aren't told apart. Wavenumbers are with the slab held still, so by the reduced mass the stretch of a bond to one of its atoms is too low, by up to about half where that atom is much the lighter. The layer is held still too, so the stretch of a heavy atom's bond to one of its light atoms can be several times too low. The layer's copies are spectators, and whatever the equation names is added to them. Every structure has that same count, which stay whole on the slab but are arranged anew, and its energy is taken against the layer alone, as its own search arranged it, which needn't be the lowest way. What is added can squeeze the spectators into the rest of a small cell, which can cost more than on a wide face at this coverage. Only a metal atom that is added, bare or in a complex, may bond to spectators, and not if one of its ligands is their like. Any other bond to one counts as another species, and so as another step. Whether such a layer would form, or last at a process's temperature, isn't tested here. Each reactant and product is at its lowest found, in a cell of its own with the whole layer. But Ru(acac)2(CO)2* was sought by landing the free molecule, so a lower form may lie behind a barrier. A path may pass through such a form, and the values still count from the given one.", "the_layer_alone_in_rev-vdW-DF2": {"copies_by_their_bonds": {"H to 3 Ru": 12}}, "search": "The learned potential PET-MAD began 64 scans, and refined the lowest. DFT tried 2 of its lowest paths, and a lower one may exist. Moves between sites, of the spectators too, are taken to be faster than the step.", "known_errors": ["Against 15 barriers of small molecules on Ru, Rh, Ir and NiAl, derived from measurements (three are those of functionals that match molecular beams, one of them RPBE), the mean absolute error was 0.41 eV (46% of the mean size) in rev-vdW-DF2, 0.50 (55%) in r²SCAN+rVV10, 0.35 (39%) in optB88-vdW and 0.16 (18%) in RPBE. On average rev-vdW-DF2 put the 7 from the gas 0.56 eV (77%) too low, the 5 splittings on the surface 0.29 eV (31%) too low and the 3 recombinations 0.28 eV (22%) too high. In rev-vdW-DF2, 29 differences between them of over 0.2 eV (0.87 on average) were 58% off, and 86% had the right sign. So rev-vdW-DF2 missed our pass mark (0.2 eV and 25%, with differences under 50% off and 85% right in sign). RPBE met it. Trends between faces are barely tested. No measured case had a halogen, a precursor or a large ligand, or was on Mo or a silicide.", "In all 26 whole reactions that were checked against tabulated enthalpies (of metal halides, carbonyls and RuO₄), all four methods put the way from the gaseous precursor to the film too far uphill, by a mean 1.6 to 1.9 eV a molecule (47% to 57% of the mean size). Their spread doesn't show this error, and how it's shared among the steps is unknown.", "That check is of clean faces. Among spectators only two values were checked, water's binding among O on Ru and CO's barrier to burning among O on Rh (with 0.44 of a layer, against the measured 0.5), and the mean absolute error was 0.18 eV (20% of the mean size) in rev-vdW-DF2, 0.33 (37%) in r²SCAN+rVV10, 0.18 (21%) in optB88-vdW and 0.27 (30%) in RPBE. These are too few for a pass.", "A lower arrangement may exist. A fragment that is no step's reactant has seldom had such a start.", "Of 161 random states and tops on covered faces, a search twice as long from another seed found one lower by over 0.1 eV for 29 (18%), by 1.12 eV at most, and only a higher one for 25. It found one for 1 of the 2 that had none.", "In 14 random cases with no spin in the narrower cells, VASP's r²SCAN+rVV10 gave the saddles' heights over their two ends within 0.008 eV of this program's on average (1.0% of their mean size), and 0.04 eV at worst."], "outcome": "On the lowest proposed path DFT couldn't converge this step's saddle, so the barrier is only an estimate, which may be too high or too low. The top is no stationary point: DFT relaxed it with its reacting coordinates held where PET-MAD's path was highest, and with springs on any other bond within the adsorbate that was about to part. Its distances from the slab were held too, as a first relaxation slid away from that point or was otherwise unsound. ", "in_rev-vdW-DF2": {"apart": {"Ru(acac)2(CO)2*": "Ru to 1 Ru; C to 1 Ru (×4); O to 1 Ru (×3)", "H*": "H to 3 Ru"}, "at_the_top": {"bonds_to_the_slab_Å": {"Ru1–Ru(s)": [2.63, 2.76, 2.78], "O7–Ru(s)": [2.26], "C8–Ru(s)": [2.33], "O15–Ru(s)": [2.28], "C30–Ru(s)": [2.03], "C32–Ru(s)": [2.03, 2.31], "O33–Ru(s)": [2.22], "H34–Ru(s)": [1.8]}, "own_bonds_Å": {"C2–C6": 1.51, "C6–O7": 1.29, "C6–C8": 1.45, "C8–C10": 1.47, "C10–C11": 1.52, "C10–O15": 1.28, "C16–C20": 1.5, "Ru1–O21": 2.08, "C20–O21": 1.29, "C20–C22": 1.4, "C22–C24": 1.4, "C24–C25": 1.5, "Ru1–O29": 2.02, "C24–O29": 1.28, "Ru1–C30": 1.99, "C30–O31": 1.21, "Ru1–C32": 1.93, "C32–O33": 1.24}, "bader_charge_e": -1.2, "bader_charges_e": {"Ru1": 0.83, "C2": -0.0, "C6": 0.71, "O7": -1.07, "C8": -0.17, "C10": 0.78, "C11": 0.0, "O15": -1.12, "C16": 0.02, "C20": 0.74, "O21": -1.08, "C22": -0.04, "C24": 0.76, "C25": 0.01, "O29": -1.09, "C30": 0.65, "O31": -1.09, "C32": 0.54, "O33": -1.09}, "work_function_eV": {"the_layer_alone": 5.31, "with_it": 4.18}, "wavenumbers_cm-1": "530i 25i 39 45 49 56 72 82 84 93 112 116 119 127 128 136 139 146 174 180 184 195 198 205 243 247 262 271 279 284 353 370 396 404 411 424 434 436 460 484 501 521 528 566 581 598 643 654 662 771 776 791 882 914 932 938 962 965 982 998 1006 1012 1014 1019 1139 1176 1198 1267 1315 1332 1336 1337 1347 1369 1382 1399 1409 1412 1416 1419 1422 1430 1435 1469 1502 1516 1532 1625 2910 2914 2924 2954 2955 2997 2998 3014 3021 3046 3046 3048 3052 3108", "to_the_nearest_spectators_Å": ["H34–H(l) 2.25", "H14–H(l) 2.44", "H12–H(l) 2.55"]}}, "notes": ["Some of the clean face's values are from a cell of another width.", "The clean face's top is no saddle."], "run_times": ["a search for a fragment's layers with the learned potential PET-MAD (138 atoms): 2,236 s on 16 vCPUs (AMD EPYC).", "anneals by molecular dynamics, and relaxations with a learned potential, and not DFT (112 atoms): 96 s on one shared H100.", "relaxations with a learned potential, and not DFT (112 atoms): 1 s on one shared H100.", "rev-vdW-DF2 relaxation of a slab in our DFT code, 4 runs (112 atoms): 59 to 76 s each on 16 vCPUs (AMD EPYC).", "rev-vdW-DF2 single point on a slab in our DFT code, with a search for lower electronic states, 4 runs (112 to 146 atoms): 43 to 1,243 s each on 16 vCPUs (AMD EPYC).", "a search for a fragment's poses with the learned potential PET-MAD (133 atoms): 1,183 s on 16 vCPUs (AMD EPYC).", "a search for a step's saddles with the learned potential PET-MAD, 2 runs (134 to 146 atoms): 4,891 to 6,117 s each on 16 vCPUs (AMD EPYC, Intel Xeon).", "a search for a fragment's poses among spectators with the learned potential PET-MAD (145 atoms): 2,392 s on 16 vCPUs (Intel Xeon).", "rev-vdW-DF2 search for a saddle and its ends in our DFT code, with the learned potential PET-MAD choosing the steps (146 atoms): 14,321 s on 16 vCPUs (Intel Xeon).", "r²SCAN+rVV10 single point on a slab in our DFT code, with a search for lower electronic states, 2 runs (112 to 146 atoms): 320 to 956 s each on 16 vCPUs (AMD EPYC, Intel Xeon).", "optB88-vdW single point on a slab in our DFT code, with a search for lower electronic states, 2 runs (112 to 146 atoms): 93 to 336 s each on 16 vCPUs (AMD EPYC, Intel Xeon).", "RPBE single point on a slab in our DFT code, with a search for lower electronic states, 2 runs (112 to 146 atoms): 63 to 155 s each on 16 vCPUs (AMD EPYC).", "rev-vdW-DF2 relaxation of a held top in our DFT code, with the learned potential PET-MAD choosing the steps (146 atoms): 291 s on 16 vCPUs (AMD EPYC).", "rev-vdW-DF2 force constants of an adsorbate by finite differences in our DFT code, 6 runs (146 atoms): 1,427 to 2,070 s each on 16 vCPUs (AMD EPYC, Intel Xeon)."]}